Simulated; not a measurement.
{"conductor": "RhAl (CsCl type)", "fault": "a fault with a vector of about [0.66 -0.34 0.19], which began as the Al-rich antiphase boundary on (1 1 1), with the vector 1/2[1 -1 1]", "series": ["Planar faults in RhAl (CsCl type)", "The Al-rich antiphase boundary on (1 1 1), with the vector 1/2[1 -1 1], in CsCl type conductors"], "method_of_the_energies": "Plane-wave PAW DFT in our DFT code, at 0 K, without vibrations or spin–orbit coupling. The periodic cell has 46 atoms, and two faults about 20 Å apart, which an inversion makes alike. r²SCAN relaxed its atoms (to 0.015 eV/Å, on a coarser mesh, and without the program's test for saddles) and its third vector. The energies are single points on a mesh of 776 k-points in the whole zone, in 2 layers along the normal, with a Gaussian smearing of 0.15 eV extrapolated to none, and with the search for lower electronic states on. Those in PBEsol and RPBE are on r²SCAN's structures, scaled evenly to each method's own bulk volume. The plane waves fade out smoothly around 450 eV in r²SCAN, 450 eV in PBEsol and 450 eV in RPBE. The fault's energy is the excess over the perfect crystal, on the same k-points in the plane, so that much of their error cancels. This fault is off the crystal's composition, so its energy depends on the chemical potential of Al. It's given at that of elemental Al, the highest possible, at which the compound needn't be stable. It rises by 1.04 J/m² for each eV by which that potential is lower.", "method_of_the_resistance": "Landauer transmission at zero bias between two semi-infinite perfect crystals, from plane-wave PAW DFT in our DFT code, in r²SCAN, PBEsol and LAK (the meta-GGA of Lebeda, Aschebrock and Kümmel), all on one structure. The junction's potential comes from a slab of 58 atoms, with about 15 Å or more of each crystal, k-points that span 38 Å or more, a Gaussian smearing of 0.1 eV and no search for lower electronic states. The program then solved that slab again with Fermi–Dirac occupations at 300 K, on k-points that it chose for an error of 2% in the resistance (1156 inequivalent ones in r²SCAN, where the table of runs counts the first run's). Each crystal's potential comes from a bulk run of its own. The plane waves fade out smoothly around 450 eV in r²SCAN, 360 eV in PBEsol and 570 eV in LAK. The conductance per area, G, is averaged over the electrons' energies at 300 K, with the atoms at rest, and is summed over 1,397 inequivalent k-points in r²SCAN, which the program refined. With G₁ and G₂ the perfect crystals' ballistic conductances, the specific resistance is 1/G − (1/G₁ + 1/G₂)/2, a formula that takes the arriving electrons' directions to be randomised. 1 fΩ m² is 10⁻¹⁵ Ω m². The junction is one fault of the periodic cell, cut midway to the next on each side, and not relaxed again.", "structure_found_by": "The crystal above a plane was moved by the vector, which has a part along the normal, so that atomic layers are missing or doubled there. The plane's place was chosen to leave it Al-rich. r²SCAN relaxed that from a shaken start, in its smallest repeat. So it's the sharp fault, with no search for a wider or rebuilt one.", "tests": "For four faults in Cu, Ru and NiAl, a cell about 1.5 times as long, on finer meshes, changed the energy by under 1% and the resistance by under 3%. On 15 ordered grain boundaries in 11 conductors, 25 Å of each crystal in the slab changed the resistance by at most 0.5%. As a second code, SIESTA with TBtrans repeated 21 of our smaller general boundaries and faults in PBEsol, on the same structures and by the same formula. Of those, 9 had guests, and all were drawn at random. Our DFT code's whole resistance differed from SIESTA's by a median 0.9%, and by at most 19%.", "lab_check": "We found no usable measurement of the resistance of a boundary or fault in such a compound. On elemental metals' clean boundaries this method missed its lab check, as in earlier studies, since real polycrystals resisted up to several times as much. These energies haven't been compared with measurements.", "geometry": {"r²SCAN_lattice_constants_A": [2.979, 2.979, 2.979], "further_slide_as_it_relaxed_A": 1.1, "Al_atoms_beyond_the_formula's_per_nm2": 6.5}, "doubts": ["Some of these results are doubtful; see the notes after them."], "energy_at_the_chemical_potential_of_elemental_Al_J_m2": {"r²SCAN": 0.161, "PBEsol": 0.208, "RPBE": 0.118}, "resistance": {"r²SCAN": {"specific_resistance_fOhm_m2": 2.4, "conductance_per_fOhm_m2": 0.2096, "perfect_crystal's_ballistic_conductance_per_fOhm_m2": 0.421, "percent_of_channels_reflected": 50.2, "program's_estimate_of_the_k_sum's_error_in_the_conductance_percent": 1.2}, "PBEsol": {"specific_resistance_fOhm_m2": 2.19, "conductance_per_fOhm_m2": 0.2216, "perfect_crystal's_ballistic_conductance_per_fOhm_m2": 0.431, "percent_of_channels_reflected": 48.6, "program's_estimate_of_the_k_sum's_error_in_the_conductance_percent": 1.1}, "LAK": {"specific_resistance_fOhm_m2": 2.74, "conductance_per_fOhm_m2": 0.1926, "perfect_crystal's_ballistic_conductance_per_fOhm_m2": 0.407, "percent_of_channels_reflected": 52.7, "program's_estimate_of_the_k_sum's_error_in_the_conductance_percent": 1.2}}, "its_range_across_methods_as_percent_of_their_mean": 22.2, "resistivity_that_one_such_fault_across_a_line_every_10_nm_would_add_uOhm_cm": {"r²SCAN": 24.0, "PBEsol": 21.9, "LAK": 27.4}, "copper_by_the_same_methods": {"of": "the mean of six asymmetric high-angle grain boundaries", "specific_resistance_fOhm_m2": {"r²SCAN": 0.185, "PBEsol": 0.184, "LAK": 0.19}, "this_one's_over_that": {"r²SCAN": 13, "PBEsol": 12, "LAK": 14}}, "the_fault": {"about": "In r²SCAN, against the perfect crystal with as many atoms, so that the excess volume and the changes in pairs include the change of composition. An atom is disturbed if its dozen or so nearest neighbours lie, as a root mean square, over 0.26 Å from their places on either side, where one of the wrong element counts as missing.", "repeat's_area_A2": 15.4, "excess_volume_A3_per_A2": 0.39, "disturbed_atoms_per_nm2": 39.0, "thickness_of_their_layer_A": 4.6, "change_in_pairs_within_2.78_A_per_nm2": {"Al–Al": 13.0, "Al–Rh": -26.0, "Rh–Rh": 0.0}, "shortest_distances_A": {"Al–Al": {"here": 2.58, "in_the_bulk": 2.98}, "Al–Rh": {"here": 2.48, "in_the_bulk": 2.58}, "Rh–Rh": {"here": 2.97, "in_the_bulk": 2.98}}, "roomiest_hole's_distance_to_its_atoms_A": {"here": 2.07, "in_the_bulk": 1.67}}, "structure": {"repeat_in_the_plane_A": [[4.2123, 0.0, 0.0], [2.1061, 3.648, 0.0]], "lower_crystal": {"fills_the_heights_below_A": -0.43, "vectors_A": [[-2.1061, -3.648, 0.0], [2.1062, -3.648, 0.0], [0.0, -2.432, 1.7197]], "atoms_A": [["Rh", 0.0, 0.0, 0.0], ["Al", 0.0, 0.0, 2.579]]}, "atoms_between_A": [["Rh", 0.0, 0.0, 0.0], ["Al", 4.212, 2.432, 0.859], ["Rh", 2.106, 1.216, 1.722], ["Al", 0.0, -0.001, 2.579], ["Rh", 4.212, 2.432, 3.439], ["Al", 2.105, 1.215, 4.295], ["Rh", -0.001, -0.001, 5.154], ["Al", 4.211, 2.43, 6.034], ["Rh", 2.103, 1.213, 6.855], ["Al", 0.0, -0.001, 7.774], ["Rh", 4.235, 2.445, 8.619], ["Al", 2.102, 1.213, 9.337], ["Al", 5.342, 3.084, 10.83], ["Rh", 3.208, 1.852, 11.549], ["Al", 1.125, 0.649, 12.394], ["Rh", 5.341, 3.084, 13.312], ["Al", 3.233, 1.867, 14.134], ["Rh", 1.126, 0.65, 15.014], ["Al", 5.339, 3.082, 15.872], ["Rh", 3.231, 1.865, 16.728], ["Al", 1.125, 0.649, 17.589], ["Rh", 5.337, 3.081, 18.446], ["Al", 3.231, 1.865, 19.309], ["Rh", 1.125, 0.649, 20.168]], "upper_crystal": {"fills_the_heights_above_A": 20.598, "vectors_A": [[-2.1061, -3.648, 0.0], [2.1062, -3.648, 0.0], [0.0, -2.432, 1.7197]], "atoms_A": [["Rh", 1.125, 0.649, 20.168], ["Al", 1.125, 0.649, 22.747]]}}, "notes_on_the_results": {"doubts": ["Its two sides slid by a further 1.1 Å, so its vector is now about [0.66 -0.34 0.19] in the conventional cell's three vectors, and its values aren't those of the ideal antiphase boundary.", "In r²SCAN, PBEsol and LAK: a crystal's potential in the slab strays from its bulk's by over 0.15 eV somewhere, so the slab may be too short."]}, "run_times": ["r²SCAN relaxation of the bulk, in our DFT code, 2 runs (1 to 2 atoms): 5 to 7 s each on 16 vCPUs (AMD EPYC).", "r²SCAN relaxation of the faulted cell, in our DFT code (46 atoms): 15 s on one H200.", "r²SCAN single points of the grains' perfect crystals, in our DFT code (2 atoms): 7 s on one H100.", "r²SCAN single point of the bicrystal, in our DFT code (46 atoms): 28 s on one H200.", "r²SCAN single points of the grains' perfect crystals, in our DFT code (2 atoms): 20 s on one H200.", "PBEsol relaxation of the bulk, in our DFT code (2 atoms): 8 s on one H200.", "PBEsol single point of the bicrystal, in our DFT code (46 atoms): 23 s on one H200.", "PBEsol single points of the grains' perfect crystals, in our DFT code (2 atoms): 14 s on one H200.", "RPBE relaxation of the bulk, in our DFT code (2 atoms): 7 s on one H200.", "RPBE single point of the bicrystal, in our DFT code (46 atoms): 26 s on one H200.", "RPBE single points of the grains' perfect crystals, in our DFT code (2 atoms): 16 s on one H200.", "r²SCAN single point of elemental Al, in our DFT code (1 atoms): 7 s on one H200.", "PBEsol relaxation of the bulk, in our DFT code (1 atoms): 5 s on 16 vCPUs (AMD EPYC).", "PBEsol single point of elemental Al, in our DFT code (1 atoms): 6 s on 16 vCPUs (AMD EPYC).", "RPBE relaxation of the bulk, in our DFT code (1 atoms): 6 s on 16 vCPUs (AMD EPYC).", "RPBE single point of elemental Al, in our DFT code (1 atoms): 6 s on 16 vCPUs (AMD EPYC).", "r²SCAN transmission in our DFT code (58 atoms): 139 s on one H200.", "PBEsol transmission in our DFT code (58 atoms): 62 s on one H200.", "LAK transmission in our DFT code (58 atoms): 111 s on one H200."]}